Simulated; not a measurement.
{"formula": "Zr5Sn2Si2", "space_group": "Cmce", "property": "Bader charges", "method": {"name": "r²SCAN, with Bader's analysis of the density", "program": "our DFT code", "known_error": "In our tests on over 100 crystals, our DFT code's and VASP's mean charges of an element differed by 0.01 e in the median, and by about 0.3 e at most, in perchlorates, where our DFT code's match a calculation with all the electrons."}, "notes": ["Sites are numbered by element in the order of the structure's list, and are given only where an element's atoms differ by 0.05 e or more.", "A Bader charge is not an oxidation state: in a salt it's usually smaller, and in an alloy it also counts how the atoms share the space.", "Our own script averages the atoms' charges, and gives any maximum of the density on a bond between two like atoms of a non-metal or metalloid to those atoms.", "Electrons between the atoms, as in an electride, count as an atom's unless the density has a maximum there.", "The values leave out spin–orbit coupling."], "structure": {"cell": {"a": 14.348, "b": 7.302, "c": 7.202}, "sites": [["Zr", "4a", 0, 0, 0], ["Zr", "16g", 0.1228, 0.1708, 0.3277], ["Sn", "8d", 0.2137, 0, 0], ["Si", "8f", 0, 0.1227, 0.6227]], "relaxed_in": "r²SCAN", "starting_structure": "a calculated one from the Alexandria database"}, "values": {"mean_charges_e": {"Zr": 1.26, "Sn": -1.42, "Si": -1.73}, "charges_of_unlike_sites_e": {"Zr1": 1.06, "Zr2": 1.31}, "mean_basin_volumes_Å3": {"Zr": 16.2, "Sn": 31.3, "Si": 22.6}}, "ground_state": {"method": "r²SCAN", "program": "our DFT code", "energy_above_hull_meV_per_atom": 64, "magnetic_order": "none"}, "run_times": {"this_property": ["Our DFT code, r²SCAN single point with Bader charges (18 atoms, 256 k-points): 20 s on 16 vCPUs (AMD EPYC)."]}}